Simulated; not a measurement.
{"formula": "SrPS4", "space_group": "P-1", "property": "electronic permittivity and Born charges", "method": {"name": "HSE06 perturbation theory, with the ions held, on the structure from r²SCAN+rVV10", "program": "dft", "known_error": "In our tests of HSE06 on 19 crystals without moments, the electronic permittivity was typically 2% from the measured one, and at worst 35% too low."}, "notes": ["The indices and the reflectance, at normal incidence, hold well below the gap and above the vibrations, and the polarisability is by Clausius and Mossotti's relation. A single permittivity is a mean over directions, and the single index and the reflectance follow from the mean electronic permittivity. The principal indices are listed lowest first, and the birefringence is their spread.", "Tensors have x along a and y in the plane of a and b, and a Born tensor is that of the atom at its site's listed position, with a row for each direction of the field. An element's sites are numbered in the structure's order.", "The structure's stability wasn't tested in HSE06.", "The remaining notes are on the crystal's structure and ground state.", "The gap in r²SCAN+rVV10 is typically 20 to 30% too narrow, by our tests."], "values": {"electronic_permittivity": 4.37, "refractive_index": 2.09, "principal_refractive_indices": [2.02, 2.048, 2.199], "birefringence": 0.179, "reflectance_below_the_gap": 0.124, "electronic_polarisability_Å3_per_formula_unit": 18.8, "electronic_permittivity_tensor": [[4.14, -0.12, 0.07], [-0.12, 4.39, -0.32], [0.07, -0.32, 4.57]], "born_charges_e": [{"site": "Sr", "mean": 2.49, "tensor": [[2.06, -0.39, 0.02], [-0.34, 2.58, 0.19], [0.26, 0.13, 2.82]]}, {"site": "P", "mean": 2.66, "tensor": [[2.4, -0.16, -0.2], [-0.62, 2.78, -0.08], [0.2, 0.18, 2.79]]}, {"site": "S1", "mean": -1.47, "tensor": [[-1.49, 0.55, 0.6], [0.49, -1.36, -0.21], [0.25, -0.11, -1.58]]}, {"site": "S2", "mean": -1.47, "tensor": [[-1.26, -0.35, -0.28], [-0.08, -1.65, -0.26], [-0.26, -0.4, -1.49]]}, {"site": "S3", "mean": -1.55, "tensor": [[-0.95, -0.02, 0.08], [0.03, -1.83, 0.6], [-0.01, 0.49, -1.87]]}, {"site": "S4", "mean": -0.65, "tensor": [[-0.76, 0.37, -0.22], [0.51, -0.53, -0.24], [-0.43, -0.3, -0.67]]}]}, "structure": {"cell": {"a": 6.188, "b": 6.975, "c": 7.587, "alpha": 81.8, "beta": 86.6, "gamma": 66.59}, "sites": [["Sr", "2i", 0.1704, 0.236, 0.2793], ["P", "2i", 0.2091, 0.2168, 0.7544], ["S", "2i", 0.0828, 0.6813, 0.0974], ["S", "2i", 0.2561, 0.9545, 0.6453], ["S", "2i", 0.2805, 0.4379, 0.5899], ["S", "2i", 0.4898, 0.8658, 0.078]], "relaxed_in": "r²SCAN+rVV10", "starting_structure": "a calculated one from the Alexandria database"}, "ground_state": {"method": "r²SCAN+rVV10", "program": "dft", "energy_above_hull_meV_per_atom": 61, "magnetic_order": "none"}, "run_times": {"this_property": ["HSE06 single point (12 atoms, 18 k-points): 9 s on 16 vCPUs (AMD EPYC).", "HSE06 DFPT permittivity and Born charges with their ground state (12 atoms, 18 k-points, further k-points of its own for the field's response): 91 s on 16 vCPUs (Intel Xeon).", "Together these used 27 vCPU-minutes."]}}